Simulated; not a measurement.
{"formula": "C10H16Br2N2O2S", "space_group": "P-1", "property": "spin–orbit splittings at the band edges", "method": {"name": "r²SCAN with spin–orbit coupling", "program": "dft", "known_error": "In our tests on 11 semiconductors with no atom heavier than tellurium, r²SCAN's split-off energies were typically 5% under the measured ones (in Carrier and Wei, arXiv:cond-mat/0403409), while its gaps are usually too narrow, and its spin splittings have had only one test against measurement (Sakano et al., arXiv:1205.3005)."}, "notes": ["The bands, and so the gap, were made self-consistent with spin–orbit coupling, with no atom moved.", "The crystal has an inversion, which with time reversal keeps every level twofold, so no band's spins are split.", "Coordinates of k are in the reciprocal axes of the conventional cell.", "The remaining notes are on the crystal's structure and ground state.", "In a crystal of molecules, the gap in r²SCAN+rVV10 was typically 35 to 45% narrower than by G₀W₀ in our tests."], "structure": {"cell": {"a": 7.161, "b": 9.379, "c": 10.036, "alpha": 87.11, "beta": 75.67, "gamma": 82.54}, "sites": [["C", "2i", 0.0547, 0.1927, 0.1703], ["C", "2i", 0.1285, 0.8354, 0.5924], ["C", "2i", 0.147, 0.3, 0.2306], ["C", "2i", 0.1782, 0.6753, 0.5569], ["C", "2i", 0.1791, 0.5079, 0.8091], ["C", "2i", 0.2149, 0.8229, 0.114], ["C", "2i", 0.2174, 0.9444, 0.791], ["C", "2i", 0.2611, 0.692, 0.0258], ["C", "2i", 0.3623, 0.5755, 0.8086], ["C", "2i", 0.3877, 0.8413, 0.819], ["H", "2i", 0.002, 0.8777, 0.5535], ["H", "2i", 0.0762, 0.8155, 0.1873], ["H", "2i", 0.0724, 0.5225, 0.9068], ["H", "2i", 0.1335, 0.9982, 0.8841], ["H", "2i", 0.1415, 0.6571, 0.4604], ["H", "2i", 0.2165, 0.2563, 0.3122], ["H", "2i", 0.2158, 0.9262, 0.0606], ["H", "2i", 0.2464, 0.3538, 0.1503], ["H", "2i", 0.2175, 0.3929, 0.7914], ["H", "2i", 0.2506, 0.8913, 0.5384], ["H", "2i", 0.2714, 0.0266, 0.7154], ["H", "2i", 0.3313, 0.6363, 0.5462], ["H", "2i", 0.447, 0.5976, 0.7052], ["H", "2i", 0.4517, 0.4933, 0.8543], ["H", "2i", 0.4658, 0.8952, 0.8785], ["H", "2i", 0.4885, 0.812, 0.7209], ["O", "2i", 0.1031, 0.1682, 0.0462], ["O", "2i", 0.2306, 0.5732, 0.0799], ["N", "2i", 0.0889, 0.866, 0.7386], ["N", "2i", 0.331, 0.7067, 0.8885], ["S", "2i", 0.0364, 0.5613, 0.682], ["Br", "2i", 0.3057, 0.2625, 0.5386], ["Br", "2i", 0.4062, 0.8146, 0.2262]], "relaxed_in": "r²SCAN+rVV10", "starting_structure": "a measured one from the Crystallography Open Database"}, "values": {"r²SCAN_gap_without_the_coupling_eV": 3.88, "r²SCAN_gap_with_the_coupling_eV": 3.78, "valence_top_at": "zone-boundary point k = (0, 0.5, 0.5)", "conduction_bottom_at": "zone-boundary point k = (0, 0.5, 0.5)", "valence_spin_splitting_meV": 0, "valence_spin_splitting_coefficient_α_eV_Å": 0, "conduction_spin_splitting_meV": 0, "conduction_spin_splitting_coefficient_α_eV_Å": 0}, "ground_state": {"method": "r²SCAN+rVV10", "program": "dft", "energy_above_hull_meV_per_atom": 224, "magnetic_order": "none"}, "notes_on_the_results": {"notes": ["Without the coupling, neither edge is a threefold level that lies clear of the other bands, so no split-off energy is given."]}, "run_times": {"this_property": ["r²SCAN single point, 2 runs (66 atoms): 9 s (18 k-points) and 18 s (60 k-points) on 16 vCPUs (AMD EPYC).", "r²SCAN single point with band energies, 3 runs (66 atoms, 18 k-points): from 12 s (bands at 15 k-points) to 34 s (bands at 96 k-points) on 16 vCPUs (AMD EPYC), summing to 65 s.", "r²SCAN+SOC single point with band energies (66 atoms, 18 k-points, with a search for the band edges over many further k-points): 30 s on 16 vCPUs (AMD EPYC).", "Together these used 33 vCPU-minutes."]}}